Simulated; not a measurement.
{"formula": "MnFeCo2Ga4", "space_group": "C2/m", "property": "relaxed structure and formation energy", "method": {"name": "r²SCAN", "program": "dft", "known_error": "On magnetic metals in our tests, it missed measured formation enthalpies by 0.08 eV per atom and volumes by 2% on average. Its competing phases and elements may have used any of our builds. Put on one zero, their energies agreed within 0.13 meV per atom in nine of ten, but about one magnetic run in fifty ended in another state."}, "notes": ["A learned potential took the relaxation's first steps, and DFT finished it. No distortion of lower symmetry was looked for, except any that an order of spins or orbitals brings, so the crystal may be unstable against one.", "The hull is built from a list of measured and predicted phases of these elements, in the same method. Most of those were relaxed by a learned potential and then loosely by DFT, which in a few left the potential's cell as it was.", "In our tests the cohesive energies of 22 transition metals missed by 0.4 eV per atom on average, and a compound carries its elements' errors in proportion.", "The states at the Fermi level are averaged over about 0.1 eV.", "A label such as Ga1 counts that element's sites, in the structure's order.", "Our list of phases has no other structure of this formula, so none was compared.", "r²SCAN puts the magnetic metals Cr, Fe and Co too low in energy beside many of their compounds, so one that has been made can seem unstable, most of all where that element is among its competing phases. In our tests, the formation energies of CoSb, Co₂P, Zr₂Co, HfCo₂, FeGe, FeSi and Cr₃Si lay about 0.1 to 0.2 eV per atom above measured ones, but those of Pt's alloys with Cr or Fe (CrPt₃, FePt, FePt₃ and Fe₃Pt) lay about as far below.", "r²SCAN can give a metal moments that are too large, or that the real one lacks, and can choose the wrong order."], "caution": "Some of these results are doubtful; see the notes after them.", "structure": {"cell": {"a": 8.17, "b": 3.759, "c": 7.507, "beta": 117.43}, "sites": [["Mn", "2a", 0, 0, 0], ["Fe", "2c", 0, 0, 0.5], ["Co", "4i", 0.4954, 0, 0.2548], ["Ga", "4i", 0.248, 0, 0.3763], ["Ga", "4i", 0.2515, 0, 0.8733]], "relaxed_in": "r²SCAN", "before_relaxation": {"source": "a calculated one from the Alexandria database", "space_group": "R-3m", "cell": {"a": 4.115, "c": 20.252}, "sites": [["Mn", "3a", 0, 0, 0], ["Fe", "3b", 0, 0, 0.5], ["Co", "6c", 0, 0, 0.2539], ["Ga", "6c", 0, 0, 0.1285], ["Ga", "6c", 0, 0, 0.3786]]}}, "values": {"formation_energy_eV_per_atom": -0.124, "energy_above_hull_meV_per_atom": 92, "cohesive_energy_eV_per_atom": 3.71, "band_gap_eV": 0.0, "states_at_fermi_level_per_eV_per_atom": 0.3, "unenhanced_sommerfeld_coefficient_mJ_per_K2_per_mol_of_atoms": 0.7, "density_g_per_cm3": 8.24, "volume_Å3_per_atom": 12.79, "magnetic_order": "antiferromagnetic", "kind_of_order_is_decided_in_this_method": true, "net_moment_μB_per_formula_unit": 0.0, "dimensions_of_bonding": 3, "is_polar": false, "nearest_neighbours_Å": {"Co–Ga": 2.57, "Fe–Ga": 2.59, "Mn–Ga": 2.6}, "neighbours": {"Mn": "8 Ga (4 at 2.60, 2 at 2.61 and 2 at 2.63 Å) and 4 Co at 2.69 Å [cuboctahedron]", "Fe": "8 Ga (2 at 2.59, 2 at 2.60 and 4 at 2.62 Å) and 4 Co at 2.62 Å [cuboctahedron]", "Co": "8 Ga at 2.57 to 2.65 Å, 2 Fe at 2.62 Å and 2 Mn at 2.69 Å [cuboctahedron]", "Ga1": "4 Co (1 at 2.57, 1 at 2.59 and 2 at 2.62 Å), 3 Fe (1 at 2.59 and 2 at 2.62 Å), 1 Mn at 2.61 Å and 4 Ga (2 at 2.63 and 2 at 2.66 Å) [cuboctahedron]", "Ga2": "4 Co (2 at 2.60, 1 at 2.63 and 1 at 2.65 Å), 1 Fe at 2.60 Å, 3 Mn (2 at 2.60 and 1 at 2.63 Å) and 4 Ga (2 at 2.66 and 2 at 2.68 Å) [cuboctahedron]"}, "shortest_distances_of_other_pairs_Å": {"Co–Co": 3.65, "Mn–Fe": 3.75, "Mn–Mn": 3.76, "Fe–Fe": 3.76}, "lowest_mixture_of_other_formulas": [{"formula": "CoGa3", "space_group": "P4_2/mnm", "share_of_atoms": 0.343, "formation_energy_eV_per_atom": -0.187, "structure_is_from": "the Materials Project"}, {"formula": "Co2FeGa", "space_group": "Fm-3m", "share_of_atoms": 0.329, "formation_energy_eV_per_atom": -0.252, "structure_is_from": "the Materials Project"}, {"formula": "MnGa", "space_group": "P4/mmm", "share_of_atoms": 0.236, "formation_energy_eV_per_atom": -0.236, "structure_is_from": "the Materials Project"}, {"formula": "MnFe6Ga6", "space_group": "Immm", "share_of_atoms": 0.093, "formation_energy_eV_per_atom": -0.147, "structure_is_from": "Alexandria"}], "energy_above_that_mixture_meV_per_atom": 92}, "notes_on_the_results": {"notes": ["The crystal's relaxation began in space group R-3m with 8 atoms in the primitive cell, and didn't keep that symmetry.", "The formation energy is relative to antiferromagnetic δ-Mn (lower in r²SCAN than its usual form), ferromagnetic bcc Fe, ferromagnetic fcc Co (lower in r²SCAN than its usual form) and α-Ga.", "Against the structure on which the magnetic orders were first compared, the lowest one's relaxation strains the crystal by up to 18.5% and shifts atoms by up to 0.06 Å.", "Its electrons could fill whole bands, but these overlap the next by at least 0.79 eV."]}, "run_times": {"relaxation_and_ground_state": ["The learned potential PET-OMat, first guess at the structure, which DFT may not use (8 atoms): 9 s on 4 vCPUs (AMD EPYC).", "r²SCAN single point, 20 runs (spin-polarised): from 10 s (8 atoms, 108 k-points) to 61 s (16 atoms, 48 k-points) on 4 vCPUs (Intel Xeon), summing to 9.1 min.", "r²SCAN single point, 12 runs (16 atoms, spin-polarised): from 9 s (256 k-points, light settings) to 38 s (420 k-points) on 16 vCPUs (AMD EPYC), summing to 3.5 min.", "r²SCAN relaxation, 12 runs (spin-polarised): from 11 s (8 atoms, 500 k-points, 6 steps) to 2.7 min (16 atoms, 168 k-points, 23 steps) on 16 vCPUs, summing to 11 min.", "r²SCAN single point (8 atoms, 500 k-points, spin-polarised, light settings): 37 s on 4 vCPUs (Intel Xeon).", "r²SCAN single point with band energies (16 atoms, 420 k-points, bands at 324 k-points, spin-polarised): 37 s on 16 vCPUs (AMD EPYC).", "Together these used 4.7 vCPU-hours."]}}